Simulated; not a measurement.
{"formula": "CaSc5Au6", "space_group": "Immm", "property": "orbital make-up of the electronic states", "method": {"name": "r²SCAN, with Löwdin's projections of the states", "program": "our DFT code", "known_error": "In our tests on 61 crystals, our DFT code and VASP agreed within 0.05 eV on a centre and 1 point on a share nine times in ten, but another choice of orbitals often changes a share by 10 to 60% of itself, and typically moves a centre by 0.1 eV, or by 0.3 for an early metal's d and 0.7 for a metal's p."}, "notes": ["Our DFT code projects the states on free atoms' orbitals, made orthogonal by Löwdin's method, and our own script averages over energy, so counts and shares are approximate.", "A shell's centre is the mean energy of the middle 80% of its filled states, over all its element's atoms, and its marks are the means around their 10% and 90% points. Its count includes its share of the bonds, so a formally empty shell has one too.", "Energies are from the Fermi level, and states are counted down to −12 eV, or −17 for Sc 3d. A shell may have gaps between its marks, so its centre is a mean and needn't be a level. Weight in a distant band can pull a mark far out, and the centre too.", "Densities of states are of both spins, and are converged to about 5%, except beside narrow peaks and in dips. Those at the Fermi level are averaged over about 0.1 eV, so beside a steep edge they take in its tail.", "The rest of the states lies in shells that aren't named, such as most elements' outer s, or in no orbital, as between the atoms. Most metals' empty p shells aren't projected on, so their neighbours' counts and shares take in part of that weight.", "The empty d shell of Ca is projected on for the shares, and not for the counts.", "The d shells of Ca and Sc are wide enough to take in part of the neighbours' states, so their weight in the filled states and at the Fermi level can be too high.", "These states are calculated without spin–orbit coupling, which would split Au 5d."], "values": {"filled_shells": {"Sc 3d": {"electrons_per_atom": 1.9, "centre_eV": -2.39, "lower_mark_eV": -5.8, "upper_mark_eV": -0.3}, "Au 5d": {"electrons_per_atom": 9.6, "centre_eV": -5.14, "lower_mark_eV": -5.9, "upper_mark_eV": -4.1}}, "states_at_the_fermi_level_per_eV_per_atom": 0.59, "mean_states_per_eV_per_atom_in_ranges_from_the_fermi_level": {"−1.5 to 0 eV": 0.53, "−0.3 to 0 eV": 0.58, "0 to 0.3 eV": 0.63, "0 to 1.5 eV": 1.03}, "shares_at_the_fermi_level_percent": {"Sc 3d": 56, "Au 5d": 7, "Ca 3d": 6, "the rest": 32}, "states_at_the_fermi_level_per_eV_per_atom_of_its_element": {"Ca 3d": 0.4, "Sc 3d": 0.78, "Au 5d": 0.081}}, "structure": {"cell": {"a": 4.812, "b": 6.906, "c": 14.39}, "sites": [["Ca", "2a", 0, 0, 0], ["Sc", "2d", 0.5, 0, 0.5], ["Sc", "4i", 0, 0, 0.3302], ["Sc", "4j", 0.5, 0, 0.1609], ["Au", "4h", 0, 0.2257, 0.5], ["Au", "8l", 0, 0.267, 0.1757]], "relaxed_in": "r²SCAN", "starting_structure": "a calculated one from the Alexandria database"}, "ground_state": {"method": "r²SCAN", "program": "our DFT code", "energy_above_hull_meV_per_atom": 21, "magnetic_order": "none"}, "notes_on_the_results": {"notes": ["Within 1.5 eV of the Fermi level the density of states, per eV and atom and averaged over about 0.1 eV, is highest (1.50) at the upper end of that range. Within 1.5 eV of the Fermi level it is lowest (0.21) at the lower end of that range."]}, "run_times": {"this_property": ["Our DFT code, r²SCAN single point with density of states, 2 runs (12 atoms, 8×8×8 k-mesh, 15×15×15 k-mesh for the density of states): 71 s to 1.8 min each on 16 vCPUs.", "Of these, the runs added for the analysis of the shells (methods run: r²SCAN) used 19 vCPU-minutes.", "Of these, the runs added for the analysis of the Fermi level (methods run: r²SCAN) used 29 vCPU-minutes.", "A calculation may also rest on runs that weren't added for it."]}}